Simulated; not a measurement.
{"formula": "La2Ag2Zn3", "space_group": "C2/m", "property": "plasma frequency and Fermi velocity", "method": {"name": "r²SCAN", "program": "The DFT code and BoltzTraP2 26.3.1", "known_error": "In our tests on 28 metals, its plasma frequencies missed the measured ones by 13% in the median and were mostly too high, most of all in the magnets Fe and FeSn, at 1.7 and 2.6 times the measured."}, "notes": ["BoltzTraP2 interpolated the bands from 2871 irreducible k-points. The sums over the Fermi surface are at 300 K, without spin–orbit coupling. The plasma frequency is Drude's, unscreened. All electrons are taken to have one mean free path λ, which isn't calculated. Correlations that make electrons heavier are left out."], "structure": {"cell": {"a": 10.478, "b": 4.691, "c": 6.754, "beta": 112.81}, "sites": [["La", "4i", 0.3485, 0, 0.2307], ["Ag", "4i", 0.3497, 0, 0.7429], ["Zn", "2a", 0, 0, 0], ["Zn", "4i", 0.088, 0, 0.4083]], "relaxed_in": "r²SCAN", "starting_structure": "a calculated one from the Alexandria database"}, "values": {"plasma_frequency_eV": 3.65, "rms_fermi_velocity_1e5_m_per_s": 4.4, "resistivity_times_mean_free_path_1e-16_ohm_m2": 17.4, "lowest_plasma_frequency_eV": 3.36, "highest_plasma_frequency_eV": 3.8, "resistivity_times_mean_free_path_along_best_axis_1e-16_ohm_m2": 15.1, "resistivity_times_mean_free_path_along_worst_axis_1e-16_ohm_m2": 20.0}, "ground_state": {"method": "r²SCAN", "program": "dft", "energy_above_hull_meV_per_atom": 38, "magnetic_order": "none"}, "notes_on_the_results": {"notes": ["The plasma frequency is 3.80 eV at 6° from c, 3.76 along b and 3.36 at 6° from the normal to the bc plane, with a root mean square of 3.65. On their own k-mesh, these sums have 0.58 states per eV and atom at the Fermi level.", "The resistivity times λ is 15.1 × 10⁻¹⁶ Ω m² at 12° from c, 17.6 along b and 20.0 at 12° from the normal to the bc plane, with a harmonic mean of 17.4."]}, "run_times": {"this_property": ["r²SCAN single point with band energies, 8 runs (7 atoms, 288 k-points): from 8 s (bands at 396 k-points) to 25 s (bands at 1,436 k-points) on 16 vCPUs (AMD EPYC), summing to 2.2 min.", "BoltzTraP2, band interpolation and Boltzmann transport, 4 runs (7 atoms, 4 bands): from 3 s (138 irreducible k-points) to 49 s (2,871 irreducible k-points) on 4 vCPUs (AMD EPYC), summing to 63 s.", "Together these used 40 vCPU-minutes."]}}